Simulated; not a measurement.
{"formula": "Nb2Pt3S8", "space_group": "Pbam", "property": "band gap", "method": {"name": "HSE06, without phonons or spin–orbit coupling, but for the values that name the coupling", "program": "dft", "known_error": "In our tests on nine compounds of Pd, Pt or Ir without moments, none an oxide, fluoride or chloride, HSE06 missed the measured gap by 0.3 eV on average, either way."}, "notes": ["The change that spin–orbit coupling makes to the gap is from HSE06 made self-consistent with it.", "Coordinates of k are in the reciprocal axes of the conventional cell."], "structure": {"cell": {"a": 10.62, "b": 14.566, "c": 3.471}, "sites": [["Pt", "2a", 0, 0, 0], ["Pt", "4g", 0.1421, 0.2741, 0], ["Nb", "4h", 0.197, 0.8761, 0.5], ["S", "4g", 0.0301, 0.8419, 0], ["S", "4g", 0.2201, 0.999, 0], ["S", "4h", 0.0716, 0.371, 0.5], ["S", "4h", 0.2362, 0.7098, 0.5]], "relaxed_in": "r²SCAN", "starting_structure": "a guess, made by putting other elements into another crystal's structure, and relaxing or resizing it with learned potentials"}, "values": {"band_gap_eV": 0.95, "gap_type": "indirect", "valence_top_at": "Γ", "conduction_bottom_at": "zone-boundary point k = (0, 0, 0.5)", "least_direct_gap_eV": 1.15, "least_direct_gap_at": "Γ", "band_gap_with_spin_orbit_eV": 0.89, "least_direct_gap_with_spin_orbit_eV": 1.11}, "ground_state": {"method": "r²SCAN", "program": "dft", "energy_above_hull_meV_per_atom": 0, "band_gap_eV": 0.61, "band_gap_with_spin_orbit_eV": 0.55, "magnetic_order": "none"}, "run_times": {"this_property": ["HSE06 single point with band energies (26 atoms, 32 k-points, bands at 5 k-points): 49 s on 32 vCPUs (AMD EPYC).", "HSE06 single point with band energies (26 atoms, 10 k-points, bands at 1 k-point): 54 s on 16 vCPUs (AMD EPYC).", "HSE06 single point (26 atoms, 32 k-points): 2.7 min on 32 vCPUs (AMD EPYC).", "HSE06+SOC single point with band energies (26 atoms, 10 k-points, bands at 1 k-point): 5.8 min on 16 vCPUs (AMD EPYC).", "Together these used 3.7 vCPU-hours."]}}